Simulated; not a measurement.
{"formula": "Sc4MgIn3", "space_group": "Pmma", "property": "magnetic ground state among collinear orders", "method": {"name": "r²SCAN", "program": "dft", "known_error": "On metals with no moment on V to Ni or in an f shell in our tests, it told rightly whether a magnet has a net moment or is an antiferromagnet in 4 of 7, gave moments to 7 of 18 that have no magnetic order, and made weak magnets' moments several times too large. Its competing phases and elements may have used any of our builds. Put on one zero, their energies agreed within 0.13 meV per atom in nine of ten, but about one magnetic run in fifty ended in another state."}, "notes": ["The moments are spins alone, and a site's is that within a sphere whose radius is about 0.4 of its atom's shortest bond.", "A label such as Sc1 counts that element's sites, in the structure's order."], "caution": "Some of these results are doubtful; see the notes after them.", "structure": {"cell": {"a": 10.328, "b": 6.468, "c": 5.355}, "sites": [["Sc", "4g", 0, 0.2512, 0], ["Sc", "4k", 0.25, 0.2521, 0.3773], ["Mg", "2c", 0, 0, 0.5], ["In", "2d", 0, 0.5, 0.5], ["In", "2e", 0.25, 0, 0.8689], ["In", "2f", 0.25, 0.5, 0.8742]], "relaxed_in": "r²SCAN", "starting_structure": "a calculated one from the Alexandria database"}, "values": {"magnetic_order": "antiferromagnetic", "kind_of_order_is_decided_in_this_method": true, "net_moment_μB_per_formula_unit": 0.0, "site_moments_μB": {"Sc1": [0.23, -0.23], "Sc2": [0.28, -0.28]}, "list_of_orders": [{"order": "the ground state's order (spins opposed in none of the Sc1–Sc1 pairs at 3.25 Å, none of the Sc1–Sc2 pairs at 3.28 Å, all at 4.22 Å and none of the Sc1–Sc1 pairs at 5.16 Å)", "energy_meV_per_magnetic_atom": -6.5}, {"order": "spins opposed in none of the Sc1–Sc1 pairs at 3.25 Å and all at 5.16 Å (0.3 μB on only half of the Sc)", "energy_meV_per_magnetic_atom": -4.8}, {"order": "spins opposed in none of the Sc1–Sc1 pairs at 3.25 Å, all of the Sc1–Sc2 pairs at 3.28 Å, none at 4.22 Å and none of the Sc1–Sc1 pairs at 5.16 Å", "energy_meV_per_magnetic_atom": -3.5}, {"order": "parallel spins", "energy_meV_per_magnetic_atom": 0}]}, "ground_state": {"method": "r²SCAN", "program": "dft", "energy_above_hull_meV_per_atom": 25}, "notes_on_the_results": {"notes": ["By their coarse meshes of k-points, the list's energies can be several meV off.", "Spins are parallel out to 3.28 Å, and opposed in all of the Sc1–Sc2 pairs at 4.22 Å and in none at 4.59 Å. The spins form (001) layers 1.3 to 2.0 Å apart, three up and three down. DFT often gives a metal weak moments that the real one lacks, so this one's may not be real.", "This is the lowest state found from 35 collinear starts. The list's distances and energies, per Sc, are from rougher runs with fewer k-points, on the structure relaxed from parallel spins. With the full k-points, and relaxed only where that promised a gain, this state lies 6.6 meV per Sc below parallel spins. Relaxing this order promised next to no gain, so its structure is the one to which the parallel start relaxed. The list leaves out further states, from +1.2 up."]}}